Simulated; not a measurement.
{"formula": "LaCuNb2O7Cl", "space_group": "P4/mmm", "property": "relaxed structure and formation energy", "method": {"name": "r²SCAN+U (U = 3 eV on Cu)", "program": "dft", "known_error": "On oxides, oxysalts and halides of mono- and divalent Cu in our tests, each left out of the fit of its elements' energies, it missed measured formation enthalpies by 0.02 eV per atom on average. Its competing phases and elements may have used any of our builds. Put on one zero, their energies agreed within 0.13 meV per atom in nine of ten, but about one magnetic run in fifty ended in another state."}, "notes": ["A learned potential took the relaxation's first steps, and DFT finished it. No distortion of lower symmetry was looked for, except any that an order of spins or orbitals brings, so the crystal may be unstable against one.", "The hull is built from a list of measured and predicted phases of these elements, in the same method. Most of those were relaxed by a learned potential and then loosely by DFT, which in a few left the potential's cell as it was.", "The energies of the metals with a U, and of O₂, F₂ and Cl₂, each have a shift that is fitted to measured formation enthalpies.", "A label such as O1 counts that element's sites, in the structure's order.", "A real form can lie above another if it is made at high pressure or temperature. DFT can also misrank two forms, as r²SCAN puts rutile above anatase, and hcp Co above bcc.", "Its gap is called direct or indirect in the zone of the magnetic cell, which is twice as large as the crystal's primitive cell and folds its bands.", "In our tests on ten oxides and oxychlorides of divalent Cu, the gap in r²SCAN with a U missed measured ones by 0.4 eV on average, and was from 1.0 too narrow to 0.4 too wide.", "r²SCAN+U can choose the wrong magnetic order, or give one to a crystal that really has none."], "caution": "Some of these results are doubtful; see the notes after them.", "structure": {"cell": {"a": 3.864, "c": 11.786}, "sites": [["La", "1a", 0, 0, 0], ["Cu", "1d", 0.5, 0.5, 0.5], ["Nb", "2h", 0.5, 0.5, 0.1934], ["O", "1c", 0.5, 0.5, 0], ["O", "2h", 0.5, 0.5, 0.3441], ["O", "4i", 0, 0.5, 0.1558], ["Cl", "1b", 0, 0, 0.5]], "relaxed_in": "r²SCAN+U (U = 3 eV on Cu)", "before_relaxation": {"source": "a calculated one from the Materials Project", "space_group": "P4/mmm", "cell": {"a": 3.922, "c": 11.843}, "sites": [["La", "1a", 0, 0, 0], ["Cu", "1d", 0.5, 0.5, 0.5], ["Nb", "2h", 0.5, 0.5, 0.1933], ["O", "1c", 0.5, 0.5, 0], ["O", "2h", 0.5, 0.5, 0.3456], ["O", "4i", 0, 0.5, 0.156], ["Cl", "1b", 0, 0, 0.5]]}}, "values": {"formation_energy_eV_per_atom": -2.753, "energy_above_hull_meV_per_atom": 46, "band_gap_eV": 1.55, "gap_is_direct": true, "least_direct_gap_eV": 1.55, "density_g_per_cm3": 5.05, "volume_Å3_per_atom": 14.67, "magnetic_order": "antiferromagnetic", "kind_of_order_is_decided_in_this_method": true, "net_moment_μB_per_formula_unit": 0.0, "dimensions_of_bonding": 3, "is_polar": false, "nearest_neighbours_Å": {"Nb–O": 1.78, "Cu–O": 1.84, "La–O": 2.67, "Cu–Cl": 2.73}, "neighbours": {"La": "12 O (8 at 2.67 and 4 at 2.73 Å) [LaO₁₂ cuboctahedron]", "Cu": "2 O at 1.84 Å (180° apart) and 4 Cl at 2.73 Å [CuO₂Cl₄ octahedron, uneven bonds]", "Nb": "6 O (1 at 1.78, 4 at 1.98 and 1 at 2.28 Å) [NbO₆ octahedron, uneven bonds, angles 77 to 103°]", "O1": "2 Nb at 2.28 Å (180° apart) and 4 La at 2.73 Å", "O2": "1 Nb at 1.78 Å and 1 Cu at 1.84 Å (Nb–O–Cu 180°)", "O3": "2 Nb at 1.98 Å (154° apart) and 2 La at 2.67 Å", "Cl": "4 Cu at 2.73 Å"}, "shortest_distances_of_other_pairs_Å": {"La–Nb": 3.56, "Cu–Nb": 3.61, "La–La": 3.86, "Cu–Cu": 3.86, "Nb–Nb": 3.86}, "lowest_mixture_of_other_formulas": [{"formula": "LaNb3O9", "space_group": "P2_1/m", "share_of_atoms": 0.542, "formation_energy_eV_per_atom": -3.243, "structure_is_from": "Alexandria"}, {"formula": "LaNbO4", "space_group": "C2/c", "share_of_atoms": 0.25, "formation_energy_eV_per_atom": -3.523, "structure_is_from": "the Materials Project"}, {"formula": "CuCl2", "space_group": "C2/m", "share_of_atoms": 0.125, "formation_energy_eV_per_atom": -0.75, "structure_is_from": "the Materials Project"}, {"formula": "CuO", "space_group": "C2/c", "share_of_atoms": 0.083, "formation_energy_eV_per_atom": -0.813, "structure_is_from": "the Materials Project"}], "energy_above_that_mixture_meV_per_atom": 46}, "notes_on_the_results": {"notes": ["Through its 12 O, La shares faces with 4 La and 8 Nb, and corners with 4 La. Through its 2 O and 4 Cl, Cu shares edges with 4 Cu, and corners with 4 Cu (Cu–Cl–Cu 180°) and 2 Nb. Through its 6 O, Nb shares faces with 4 La, and corners with 1 Cu and 5 Nb (Nb–O–Nb 154 to 180°).", "The formation energy is relative to double hcp La, Cu's fitted energy, bcc Nb, O₂'s fitted energy and Cl₂'s fitted energy.", "Another structure of this formula, one from the Materials Project in space group Pbam, lies 15 meV per atom below the crystal. That structure has a formation energy of −2.768 eV per atom and 14.8 Å³ per atom, and is listed with 48 atoms in its primitive cell. On its own mesh of k-points, that structure's gap is 1.5 eV in r²SCAN+U (a full calculation may find another magnetic order, and a gap that differs by about 1 eV).", "The relaxed crystal is itself among the listed phases, one from the Materials Project, and the Materials Project or the COD lists a sample in its space group.", "Occupations of the d shells' natural orbitals, out of 1 for each spin, with U = 3 eV on Cu: Cu, majority 1.00, 0.99 × 3, 0.97 and minority 1.00 × 2, 0.99 × 2, 0.33.", "The electrons with a U may settle in several states, and this is the lowest that a search found in this cell."]}, "run_times": {"relaxation_and_ground_state": ["r²SCAN+U single point, 11 runs: from 9 s (12 atoms, 50 k-points, spin-polarised) to 25 s (12 atoms, 256 k-points, spin-polarised) on 4 vCPUs (AMD EPYC), summing to 2.6 min.", "r²SCAN+U single point, 3 runs (24 atoms, spin-polarised): from 14 s (64 k-points, light settings) to 15 s (128 k-points) on 16 vCPUs (AMD EPYC), summing to 44 s.", "r²SCAN+U search for the lowest filling of the orbitals, 2 runs (spin-polarised, light settings): 10 s (12 atoms, 16 k-points) and 21 s (24 atoms, 12 k-points) on 4 vCPUs (AMD EPYC).", "r²SCAN+U relaxation (12 atoms, 128 k-points, spin-polarised, 6 steps): 18 s on 16 vCPUs (AMD EPYC).", "r²SCAN+U single point with band energies, 3 runs (24 atoms, 128 k-points, spin-polarised): from 15 s (bands at 22 k-points) to 26 s (bands at 39 k-points) on 16 vCPUs (AMD EPYC), summing to 57 s.", "Together these used 44 vCPU-minutes."]}}